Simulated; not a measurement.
{"formula": "Rb2KScF6", "space_group": "I4/m", "property": "electronic permittivity and Born charges", "method": {"name": "HSE06 perturbation theory, with the ions held, on the structure from r²SCAN", "program": "dft", "known_error": "In our tests of HSE06 on 19 crystals without moments, the electronic permittivity was typically 2% from the measured one, and at worst 35% too low."}, "notes": ["The indices and the reflectance, at normal incidence, hold well below the gap and above the vibrations, and the polarisability is by Clausius and Mossotti's relation. A single permittivity is a mean over directions, and the single index and the reflectance follow from the mean electronic permittivity. The principal indices are listed lowest first, and the birefringence is their spread.", "Tensors have x along a and y in the plane of a and b, and a Born tensor is that of the atom at its site's listed position, with a row for each direction of the field. An element's sites are numbered in the structure's order.", "The structure's stability wasn't tested in HSE06.", "The remaining notes are on the crystal's structure and ground state.", "The gap of a halide in r²SCAN is typically 25 to 35% too narrow, by our tests."], "structure": {"cell": {"a": 6.298, "c": 9.151}, "sites": [["Rb", "4d", 0, 0.5, 0.25], ["K", "2a", 0, 0, 0], ["Sc", "2b", 0, 0, 0.5], ["F", "4e", 0, 0, 0.2789], ["F", "8h", 0.2239, 0.3379, 0]], "relaxed_in": "r²SCAN", "starting_structure": "a measured one from the Crystallography Open Database"}, "values": {"electronic_permittivity": 2.0, "refractive_index": 1.42, "principal_refractive_indices": [1.413, 1.413, 1.42], "birefringence": 0.006, "reflectance_below_the_gap": 0.03, "electronic_polarisability_Å3_per_formula_unit": 10.9, "electronic_permittivity_tensor": [[2.0, 0, 0], [0, 2.0, 0], [0, 0, 2.02]], "born_charges_e": [{"site": "Rb", "mean": 1.21, "tensor": [[1.17, -0.01, 0], [0.01, 1.17, 0], [0, 0, 1.29]]}, {"site": "K", "mean": 1.22, "tensor": [[1.22, 0.03, 0], [-0.03, 1.22, 0], [0, 0, 1.22]]}, {"site": "Sc", "mean": 3.33, "tensor": [[3.34, 0.01, 0], [-0.01, 3.34, 0], [0, 0, 3.3]]}, {"site": "F1", "mean": -1.16, "tensor": [[-0.91, 0, 0], [0, -0.91, 0], [0, 0, -1.67]]}, {"site": "F2", "mean": -1.16, "tensor": [[-1.47, -0.35, 0], [-0.34, -1.09, 0], [0, 0, -0.94]]}]}, "ground_state": {"method": "r²SCAN", "program": "dft", "energy_above_hull_meV_per_atom": 0, "magnetic_order": "none"}, "run_times": {"this_property": ["HSE06 single point (10 atoms, 16 k-points): 9 s on 16 vCPUs (AMD EPYC).", "HSE06 DFPT permittivity and Born charges with their ground state (10 atoms, 16 k-points, further k-points of its own for the field's response): 27 s on 16 vCPUs (AMD EPYC).", "Together these used 9.6 vCPU-minutes."]}}